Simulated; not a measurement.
{"formula": "TlSeS2", "space_group": "P1", "property": "relaxed structure and formation energy", "method": {"name": "r²SCAN+rVV10", "program": "our DFT code", "known_error": "On compounds with a large volume per atom in our tests, it missed measured formation enthalpies by 0.06 eV per atom and volumes by 1.7% on average. Its competing phases and elements may have used any of our builds. Put on one zero, their energies agreed within 0.13 meV per atom in nine of ten, but about one magnetic run in fifty ended in another state."}, "notes": ["The values with spin–orbit coupling rest on a further run, with no atom moved. All the others leave it out. In our tests on six compounds, our DFT code and VASP differed by 0.01 eV per atom on average in the coupling's effect on the formation energy.", "The hull is built from a list of measured and predicted phases of these elements, in the same method. Most of those were relaxed by a learned potential and then loosely by DFT, which in a few left the potential's cell as it was.", "Without spin–orbit coupling, which lowers free atoms of Tl, Pb, Bi and Po, the cohesive energy is too high.", "A label such as Tl1 counts that element's sites, in the structure's order.", "The formation energy is relative to hcp Tl, trigonal Se and orthorhombic S₈.", "Our list of phases has no other structure of this formula, so none was compared.", "Without spin–orbit coupling, a narrow gap in r²SCAN+rVV10 of a compound of Sb, Te, Hg or Tl can be too wide as well as too narrow."], "values": {"formation_energy_eV_per_atom": -0.114, "energy_above_hull_meV_per_atom": 71, "cohesive_energy_eV_per_atom": 2.92, "band_gap_eV": 0.84, "gap_is_direct": false, "least_direct_gap_eV": 1.28, "density_g_per_cm3": 5.14, "volume_Å3_per_atom": 28.07, "magnetic_order": "none", "formation_energy_with_spin_orbit_eV_per_atom": -0.08, "band_gap_with_spin_orbit_eV": 0.79, "least_direct_gap_with_spin_orbit_eV": 1.23, "dimensions_of_bonding": 3, "is_polar": true, "nearest_neighbours_Å": {"S–S": 2.04, "Se–S": 2.22, "Tl–S": 3.04, "Tl–Se": 3.06}, "neighbours": {"Tl1": "3 Se (1 at 3.06, 1 at 3.28 and 1 at 3.30 Å), 4 S at 3.12 to 3.42 Å and 1 Tl at 3.76 Å [1 more Se at 3.80 Å]", "Tl2": "7 S at 3.04 to 3.77 Å, 2 Se at 3.15 and 3.44 Å and 1 Tl at 3.76 Å [2 more S at 4.01 to 4.10 Å]", "Se1": "1 S at 2.23 Å and 3 Tl (1 at 3.06, 1 at 3.15 and 1 at 3.44 Å)", "Se2": "2 S at 2.22 and 2.25 Å (107° apart) and 2 Tl at 3.28 and 3.30 Å", "S1": "1 S at 2.04 Å and 3 Tl (1 at 3.04, 1 at 3.12 and 1 at 3.52 Å)", "S2, S3 and S4": "1 S at 2.04 to 2.08 Å, 1 Se at 2.22 to 2.25 Å (S–S–Se 105 to 109°) and 2 Tl at 3.26 to 3.59 Å"}, "lowest_mixture_of_other_formulas": [{"formula": "TlSe", "space_group": "I4/mcm", "share_of_atoms": 0.5, "formation_energy_eV_per_atom": -0.371, "structure_is_from": "the Materials Project"}, {"formula": "S", "share_of_atoms": 0.5}], "energy_above_that_mixture_meV_per_atom": 71}, "structure": {"cell": {"a": 5.847, "b": 6.327, "c": 6.887, "alpha": 88.32, "beta": 64.7, "gamma": 77.79}, "sites": [["Tl", "1a", 0, 0, 0], ["Tl", "1a", 0.4476, 0.4327, 0.3764], ["Se", "1a", 0.0538, 0.5473, 0.1681], ["Se", "1a", 0.6244, 0.8063, 0.8377], ["S", "1a", 0.3147, 0.915, 0.5013], ["S", "1a", 0.3651, 0.3594, 0.8702], ["S", "1a", 0.661, 0.8983, 0.5135], ["S", "1a", 0.7074, 0.4423, 0.8284]], "relaxed_in": "r²SCAN+rVV10", "before_relaxation": {"source": "a calculated one from the Alexandria database", "space_group": "P1", "cell": {"a": 6.386, "b": 6.393, "c": 7.06, "alpha": 89.43, "beta": 64.3, "gamma": 78.38}, "sites": [["Tl", "1a", 0, 0, 0], ["Tl", "1a", 0.3977, 0.439, 0.3921], ["Se", "1a", 0.0656, 0.5403, 0.1524], ["Se", "1a", 0.5968, 0.849, 0.8407], ["S", "1a", 0.3063, 0.9143, 0.5154], ["S", "1a", 0.3984, 0.3759, 0.8724], ["S", "1a", 0.6338, 0.8826, 0.5113], ["S", "1a", 0.6775, 0.488, 0.8747]]}}, "notes_on_the_results": {"notes": ["DFT reaches this structure both by itself and after a learned potential has taken the relaxation's first steps. No distortion of lower symmetry was looked for, except any that an order of spins or orbitals brings, so the crystal may be unstable against one.", "Through its 4 S, Tl1 shares edges with 2 Tl, and corners with 3 Tl (Tl–S–Tl 95 to 110°). Through its 7 S, Tl2 shares edges with 4 Tl, and corners with 5 Tl. That count leaves out Se.", "The crystal's strongest bonds, judged by their lengths, formed layers before its relaxation, and now form a three-dimensional network. A bond that joins them, Tl–S, has shortened from 3.67 to 3.29 Å.", "No moments survive from a start with parallel spins.", "The band gap is indirect, from Γ to the zone-boundary point k = (0, 0.5, −0.5). The least direct gap lies at the zone-boundary point k = (0, 0.5, −0.5). Here k is in the reciprocal axes of the conventional cell."]}, "run_times": {"relaxation_and_ground_state": ["The learned potential PET-MAD, first guess at the structure, which DFT may not use (8 atoms): 14 s on 4 vCPUs (Intel Xeon).", "Our DFT code, r²SCAN+rVV10 single point, 3 runs (8 atoms): from 13 s (64 k-points) to 38 s (48 k-points, spin-polarised) on 4 vCPUs, summing to 87 s.", "Our DFT code, r²SCAN+rVV10 relaxation, 3 runs (8 atoms): from 29 s (36 k-points, 10 steps) to 34 s (3×3×3 k-mesh, 10 steps) on 4 vCPUs, summing to 95 s.", "Our DFT code, r²SCAN+rVV10 relaxation (8 atoms, 180 k-points, 7 steps): 5 s on one H100 GPU.", "Our DFT code, r²SCAN+rVV10 single point with band energies (8 atoms, 120 k-points, bands at 315 k-points): 11 s on 16 vCPUs (AMD EPYC).", "Our DFT code, r²SCAN+rVV10 single point with band energies, 2 runs (8 atoms, 120 k-points, bands at 30 k-points): 27 to 30 s each on 4 vCPUs (Intel Xeon 6975P-C).", "Our DFT code, r²SCAN+rVV10+SOC single point with band energies (8 atoms, 64 k-points, bands at 13 k-points): 10 s on 16 vCPUs (AMD EPYC).", "Together these used 22 vCPU-minutes and 5 s of an H100."]}}